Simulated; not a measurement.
{"formula": "Li4Lu2O5", "space_group": "Cmmm", "property": "Bader charges", "method": {"name": "r²SCAN, with Bader's analysis of the density", "program": "our DFT code", "known_error": "In our tests on over 100 crystals, our DFT code's and VASP's mean charges of an element differed by 0.01 e in the median, and by about 0.3 e at most, in perchlorates, where our DFT code's match a calculation with all the electrons."}, "notes": ["A Bader charge is not an oxidation state: in a salt it's usually smaller, and in an alloy it also counts how the atoms share the space.", "Our own script averages the atoms' charges, and gives any maximum of the density on a bond between two like atoms of a non-metal or metalloid to those atoms.", "The remaining notes are on the crystal's structure and ground state.", "The gap in r²SCAN is typically 20 to 30% too narrow, by our tests."], "values": {"mean_charges_e": {"Li": 0.9, "Lu": 2.13, "O": -1.57}, "mean_basin_volumes_Å3": {"Li": 3.7, "Lu": 11.4, "O": 18.1}}, "structure": {"cell": {"a": 4.383, "b": 13.327, "c": 4.383}, "sites": [["Li", "2a", 0, 0, 0], ["Li", "2c", 0.5, 0, 0.5], ["Li", "4i", 0, 0.3116, 0], ["Lu", "4j", 0, 0.1585, 0.5], ["O", "2d", 0, 0, 0.5], ["O", "4i", 0, 0.1574, 0], ["O", "4j", 0, 0.3327, 0.5]], "relaxed_in": "r²SCAN", "starting_structure": "a calculated one from the Open Quantum Materials Database"}, "ground_state": {"method": "r²SCAN", "program": "our DFT code", "energy_above_hull_meV_per_atom": 57, "magnetic_order": "none"}, "run_times": {"this_property": ["Our DFT code, r²SCAN single point with Bader charges (11 atoms, 288 k-points): 23 s on 4 vCPUs (Intel Xeon)."]}}